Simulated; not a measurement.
{"formula": "Sr2P2S6·10H2O", "space_group": "P-1", "property": "spin–orbit splittings at the band edges", "method": {"name": "r²SCAN with spin–orbit coupling", "program": "dft", "known_error": "In our tests on 11 semiconductors with no atom heavier than tellurium, r²SCAN's split-off energies were typically 5% under the measured ones (in Carrier and Wei, arXiv:cond-mat/0403409), while its gaps are usually too narrow, and its spin splittings have had only one test against measurement (Sakano et al., arXiv:1205.3005)."}, "notes": ["The bands, and so the gap, were made self-consistent with spin–orbit coupling, with no atom moved.", "The crystal has an inversion, which with time reversal keeps every level twofold, so no band's spins are split.", "Coordinates of k are in the reciprocal axes of the conventional cell.", "The remaining notes are on the crystal's structure and ground state.", "The gap in r²SCAN+rVV10 is typically 20 to 30% too narrow, by our tests."], "structure": {"cell": {"a": 8.24, "b": 9.047, "c": 12.604, "alpha": 91.49, "beta": 100.78, "gamma": 92.48}, "sites": [["Sr", "2i", 0.0056, -0.0012, 0.3249], ["Sr", "2i", 0.4734, 0.4865, 0.8187], ["H", "2i", 0.019, 0.7582, 0.4955], ["H", "2i", 0.0542, 0.2771, 0.1913], ["H", "2i", 0.0773, 0.2649, 0.8341], ["H", "2i", 0.1065, 0.3539, 0.7335], ["H", "2i", 0.097, 0.6032, 0.7174], ["H", "2i", 0.1642, 0.3181, 0.3028], ["H", "2i", 0.1714, 0.2174, 0.5344], ["H", "2i", 0.1597, 0.6196, 0.1493], ["H", "2i", 0.1877, 0.5395, 0.6298], ["H", "2i", 0.2149, 0.5888, 0.272], ["H", "2i", 0.2222, 0.5826, 0.9747], ["H", "2i", 0.2666, 0.4198, 0.9972], ["H", "2i", 0.29, 0.9591, 0.5615], ["H", "2i", 0.3391, 0.8588, 0.6577], ["H", "2i", 0.3804, 0.9047, 0.4014], ["H", "2i", 0.3708, 0.0763, 0.4108], ["H", "2i", 0.3709, 0.18, 0.1159], ["H", "2i", 0.3785, 0.1523, 0.8778], ["H", "2i", 0.4363, 0.8345, 0.1308], ["H", "2i", 0.529, 0.764, 0.9697], ["P", "2i", 0.1053, 0.9223, 0.0103], ["P", "2i", 0.4553, 0.6153, 0.4971], ["O", "2i", 0.0557, 0.274, 0.2692], ["O", "2i", 0.0627, 0.1656, 0.5103], ["O", "2i", 0.0923, 0.2535, 0.7592], ["O", "2i", 0.1798, 0.5315, 0.7064], ["O", "2i", 0.2306, 0.559, 0.1998], ["O", "2i", 0.2639, 0.9361, 0.6321], ["O", "2i", 0.3123, 0.9829, 0.4225], ["O", "2i", 0.312, 0.5141, 0.977], ["O", "2i", 0.428, 0.2679, 0.0939], ["O", "2i", 0.4728, 0.2246, 0.8852], ["S", "2i", 0.0027, 0.2868, 0.0008], ["S", "2i", 0.2057, 0.5888, 0.4579], ["S", "2i", 0.2316, 0.9469, 0.8901], ["S", "2i", 0.2392, 0.9728, 0.1597], ["S", "2i", 0.442, 0.2777, 0.6147], ["S", "2i", 0.4565, 0.2948, 0.3524]], "relaxed_in": "r²SCAN+rVV10", "starting_structure": "a measured one from the Crystallography Open Database"}, "values": {"r²SCAN_gap_without_the_coupling_eV": 3.78, "r²SCAN_gap_with_the_coupling_eV": 3.78, "valence_top_at": "zone-boundary point k = (0.5, 0, 0)", "conduction_bottom_at": "zone-boundary point k = (0.5, −0.5, 0)", "valence_spin_splitting_meV": 0, "valence_spin_splitting_coefficient_α_eV_Å": 0, "conduction_spin_splitting_meV": 0, "conduction_spin_splitting_coefficient_α_eV_Å": 0}, "ground_state": {"method": "r²SCAN+rVV10", "program": "dft", "energy_above_hull_meV_per_atom": 25, "magnetic_order": "none"}, "notes_on_the_results": {"notes": ["Without the coupling, neither edge is a threefold level that lies clear of the other bands, so no split-off energy is given."]}, "run_times": {"this_property": ["r²SCAN single point, 2 runs (80 atoms): 12 s (12 k-points) and 29 s (48 k-points) on 16 vCPUs (AMD EPYC).", "r²SCAN single point with band energies, 2 runs (80 atoms, 12 k-points): 43 s (bands at 60 k-points) and 47 s (bands at 67 k-points) on 16 vCPUs (AMD EPYC).", "r²SCAN+SOC single point with band energies (80 atoms, 12 k-points, with a search for the band edges over many further k-points): 57 s on 16 vCPUs (AMD EPYC).", "Together these used 50 vCPU-minutes."]}}